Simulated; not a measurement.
{"formula": "SrCaAg2Sb2", "space_group": "P-3m1", "property": "effective masses", "method": {"name": "r²SCAN+rVV10 without spin–orbit coupling or phonons, as the bare bands' conductivity masses, averaged over each edge's carriers at 300 K", "program": "The DFT code and BoltzTraP2 26.3.1", "known_error": "Our tests don't cover masses that fail their checks, or that are from a gap under 0.1 eV."}, "notes": ["Carrier masses, by BoltzTraP2 on the DFT code's bands in r²SCAN+rVV10 without spin–orbit coupling, whose gap is 0.05 eV. They are averaged over the carriers in all of a band edge's valleys at 300 K, with one relaxation time. The figures in these notes are only a guide, and aren't given as values."], "caution": "Some of these results are doubtful; see the notes after them.", "values": {"electron_mass_mₑ": null, "hole_mass_mₑ": null}, "structure": {"cell": {"a": 4.729, "c": 8.226}, "sites": [["Sr", "1a", 0, 0, 0], ["Ca", "1b", 0, 0, 0.5], ["Ag", "2d", "1/3", "2/3", 0.2777], ["Sb", "2d", "1/3", "2/3", 0.7419]], "relaxed_in": "r²SCAN+rVV10", "starting_structure": "a calculated one from the Alexandria database"}, "ground_state": {"method": "r²SCAN+rVV10", "program": "dft", "energy_above_hull_meV_per_atom": 10, "magnetic_order": "none"}, "notes_on_the_results": {"notes": ["Electrons, whose edge lies at M: 0.21 mₑ in the ab plane and 1.05 along c, with a harmonic mean of 0.29. Their density-of-states mass, with all bands and valleys, is 1.04 mₑ. At the edge's own wavevector, the next band lies 0.91 eV higher. Among the states within 0.1 eV of the edge, that vertical distance falls to about 0.61 eV.", "Holes, whose edge lies at Γ: 0.099 mₑ in the ab plane and 0.53 along c, with a harmonic mean of 0.14. Their density-of-states mass, with all bands and valleys, is 0.26 mₑ. Two bands meet at the edge, to within 5 meV.", "With a gap under 0.1 eV the masses are unsure, since a slight error in the levels could close it, or change a light mass greatly.", "The remaining notes are on the crystal's structure and ground state.", "In r²SCAN+rVV10, a gap as narrow as this crystal's is often half the real one, or less."]}, "run_times": {"this_property": ["r²SCAN+rVV10 single point with band energies (6 atoms, 375 k-points, bands at 44 k-points): 12 s on 4 vCPUs (AMD EPYC).", "r²SCAN+rVV10 single point with band energies, 5 runs (6 atoms, 375 k-points): from 8 s (bands at 254 k-points) to 19 s (bands at 320 k-points) on 16 vCPUs, summing to 63 s.", "BoltzTraP2, band interpolation and Boltzmann transport (6 atoms, 4 bands, 683 irreducible k-points): 51 s on 4 vCPUs (AMD EPYC).", "Together these used 21 vCPU-minutes."]}}